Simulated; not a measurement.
{"formula": "Rb2BaBi2O7", "space_group": "I4/mmm", "property": "band gap", "method": {"name": "HSE06, without phonons or spin–orbit coupling, but for the values that name the coupling", "program": "our DFT code", "known_error": "In our tests on 27 semiconductors to which it gave under 1 eV, HSE06 missed the measured gap by 0.2 eV on average."}, "notes": ["HSE06's band edges were sought on its k-mesh, at points where the ground state's bands lie at or near their edges, and where its own levels pointed to a narrower gap. So a place that symmetry doesn't fix is usually taken from those bands, and is only rough.", "The change that spin–orbit coupling makes to the gap is from HSE06 made self-consistent with it.", "Coordinates of k are in the reciprocal axes of the conventional cell."], "caution": "The crystal's structure or ground state is in some doubt; see the notes after the results.", "structure": {"cell": {"a": 4.247, "c": 22.662}, "sites": [["Rb", "4e", 0, 0, 0.1918], ["Ba", "2a", 0, 0, 0], ["Bi", "4e", 0, 0, 0.4042], ["O", "2b", 0, 0, 0.5], ["O", "4e", 0, 0, 0.3159], ["O", "8g", 0, 0.5, 0.0845]], "relaxed_in": "r²SCAN", "starting_structure": "a calculated one from the Alexandria database"}, "values": {"band_gap_eV": 0.45, "gap_type": "indirect", "valence_top_at": "near k = (0.43, 0.43, 0)", "conduction_bottom_at": "Γ", "least_direct_gap_eV": 0.86, "least_direct_gap_at": "Γ", "band_gap_with_spin_orbit_eV": 0.46, "least_direct_gap_with_spin_orbit_eV": 0.85}, "ground_state": {"method": "r²SCAN", "program": "our DFT code", "energy_above_hull_meV_per_atom": 1, "band_gap_eV": 0.0, "band_gap_with_spin_orbit_eV": 0.0, "magnetic_order": "none"}, "repeats": [{"of": "relaxation and ground state", "report": ["VASP relaxed Rb₂BaBi₂O₇ again in r²SCAN, from our DFT code's structure but with its own starting spins, with VASP's own PAW files and energies of the elements. Our DFT code's values are in brackets.", "It has space group I4/mmm, with a = 4.251 Å (4.247 Å), c = 22.676 Å (22.662 Å), and no atom shifted by more than 0.002 Å within the cell.", "Formation energy: −1.584 eV per atom (−1.586).", "Volume: 17.07 Å³ per atom (17.03).", "Gap in HSE06: 0.42 eV (0.45).", "Gap in r²SCAN: 0.00 eV (0.00).", "For the gap, VASP ran HSE06 on a coarse k-mesh. Its gap is corrected by the change in our DFT code's from that mesh to the ground state's, which is under 0.01 eV."], "run_times": {"this_calculation": ["The learned potential PET-OMat, finite-difference Hessian to precondition DFT's relaxation (12 atoms): 13 s on 4 vCPUs (AMD EPYC).", "Our DFT code, HSE06 single point with band energies (12 atoms, 25 k-points, bands at 2 k-points): 9 s on 16 vCPUs (AMD EPYC)."]}}], "notes_on_the_results": {"notes": ["The remaining notes are on the crystal's structure and ground state.", "The ground state's bands, in r²SCAN, touch or overlap only slightly, and that functional can close a real gap."]}, "run_times": {"this_property": ["Our DFT code, HSE06 single point with band energies, 4 runs (12 atoms): from 20 s (147 k-points, bands at 4 k-points) to 28 s (72 k-points, bands at 3 k-points) on 16 vCPUs, summing to 96 s.", "Our DFT code, HSE06+SOC single point (12 atoms, 72 k-points): 88 s on 16 vCPUs (Intel Xeon).", "Our DFT code, HSE06+SOC single point with band energies (12 atoms, 72 k-points, bands at 3 k-points): 5.0 min on 16 vCPUs (Intel Xeon).", "Together these used 2.2 vCPU-hours."]}}